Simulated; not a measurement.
{"title": "H₂O breaking the last Si–O back bond of (*O)Si(OH)₃, with a neighbouring group of the surface as the proton's relay, on amorphous Si₂N₂O with 1.7 NH₂, 3.4 OH and 3.4 NH per nm² (after 2 H₂O), at site 2", "sort": "cleavage of the last back bond", "process": "chemical etching, by neutral molecules or atoms in a vacuum, with no ions, light or solvent", "equation": "(*O)Si(OH)₃ + H₂O(g) → *OH + Si(OH)₄(g)", "notation": "A star marks an atom that is bound to the rest of the solid, a dot a dangling bond, and (g) one molecule or atom in the gas.", "surface": "amorphous Si₂N₂O with 1.7 NH₂, 3.4 OH and 3.4 NH per nm². On the reacting Si atom, OH took the place of NH₂. The surface had already been through (*N)(*O)₂Si(OH) + H₂O(g) → (*O)₂Si(OH)₂ + *NH. Then came (*O)₂Si(OH)₂ + H₂O(g) → (*O)Si(OH)₃ + *OH. Each earlier step gave the lowest such product that a search found, whatever its barrier. The values are those of this slab's site 2 alone, and a glass's other sites can differ widely, even with the same formula.", "molecules": ["H₂O, water"], "series": [{"series": "A molecule breaks one of a surface atom's bonds (the etchant: H₂O; the surface: amorphous Si₂N₂O with 1.7 NH₂, 3.4 OH and 3.4 NH per nm²; the site: 2; the bond: to *O (a back bond); the atom's end groups: (OH)₃; the atom's bonds to the solid: 1; the earlier steps: 2 × H₂O)", "what_changes": "the proton's relay", "here": "a group of the surface"}, {"series": "A molecule breaks one of a surface atom's bonds (the etchant: H₂O; the proton's relay: a group of the surface; the atom's end groups: (OH)₃; the atom's bonds to the solid: 1; the earlier steps: 2 × H₂O; the kind of bond: one to the solid)", "what_changes": "the surface and its site", "here": "amorphous Si₂N₂O with 1.7 NH₂, 3.4 OH and 3.4 NH per nm²; site 2; (*O)Si(OH)₃; bond to *O (a back bond)"}, {"series": "A molecule breaks one of a surface atom's bonds (the etchant: H₂O; the proton's relay: a group of the surface; the surface: amorphous Si₂N₂O with 1.7 NH₂, 3.4 OH and 3.4 NH per nm²; the site: 2; the atom's end groups at first: (OH); the kind of bond: one to the solid; the earlier steps' gas: H₂O)", "what_changes": "the number of earlier steps on that atom, and where an atom has unlike bonds the one that breaks", "here": "2, (*O)Si(OH)₃, bond to *O (a back bond)"}], "method": {"slab": "The slab was cut from a glass that learned NEP potentials quenched from the melt, and that r²SCAN+rVV10 relaxed to zero stress. Its lower part is held, and the cut bonds there are capped with H. The learned PET-MAD-S 1.6 annealed both the glass and the slab's top, and r²SCAN+rVV10 then chose among several forms. For this record DFT relaxed all but the 43 held atoms of the slab's 120 (Si₃₅N₃₇H₂₇O₂₁), in a periodic cell of 10.92 by 10.79 Å at 90° (1.18 nm²) that is 27.5 Å high. The cell's sides and the held atoms' places were set beforehand, with our DFT code, another plane-wave PAW code.", "dft": "Plane-wave PAW DFT in VASP 6.6.1, with a cutoff of 500 eV, the Γ point alone, Gaussian smearing of 0.01 eV and a dipole correction. Each gas is one molecule in a box, at the same cutoff. The PAW datasets are VASP's H_GW, N_GW_new, O_GW_new and Si, whose projectors are applied in real space on slabs. Structures were converged on r²SCAN+rVV10's own forces, to 0.03 eV/Å unless a doubt says otherwise, by our optimiser, in which a learned potential only chooses the next point. Each energy is then a single point from a fresh start, with its total moment held at a whole number. Where a closed shell on a slab had orbitals that polarise easily, or a narrow gap, a start with opposed moments was tried too, and a triplet if that won, if the gap was narrow or, in r²SCAN+rVV10, if one atom had filled and empty levels close together. A molecule with a small gap was tried at other total moments. Other methods began from r²SCAN+rVV10's moments, and on a slab kept an open shell's total. The lowest state is given, and that search can miss a lower one. The values in HSE06-D3(BJ), rev-vdW-DF2 and RPBE are such single points on r²SCAN+rVV10's structures, and not those methods' own minima or saddles. RPBE has no dispersion term, so can put a state that dispersion binds, as it does a large adsorbed molecule, far too high. Short launches in RPBE start each run, seed its spins, and print the charges of r²SCAN+rVV10's orbitals, which they then hold still. Their energies and forces, of which VASP can warn, aren't used. HSE06's exact exchange is on VASP's coarser grid (PRECFOCK = Fast), which by an estimate puts about 1% of such cases off by 0.02 to 0.05 eV, or over 10% of a small value.", "search": "Paths were searched with the potential PET-MAD (PET-MAD-S 1.6, learned from r²SCAN without spin), with D3(BJ) added. From 1 choice of reacting atoms it relaxed 154 poses with the bonds half made, tried to climb from 4 of them to saddles, and drove the bonds from 16 other starts, and found 11 paths, repeats included. 8 of the lowest paths were then tried in DFT. The record gives one that runs downhill from the gas if there is one, and otherwise the lowest, preferring those without side reactions. Each saddle has a negative curvature in DFT, and was followed down on both sides. A lower path, or another reaction altogether, may exist. Any barrier between the gas and the path's start wasn't searched for in DFT. Beside those counts, a second search from 23 new starts, with another learned potential, offered DFT two further paths. The path that is given came from it. The lowest product was also sought by a second search, from new starts. Paths were only sought at the bonds that have a relay nearby, but products at any of the site's like bonds.", "zero_point_terms": "They are harmonic, from the vibrations of 15 atoms at and around the reacting bonds, with all the others held. DFT's are from central differences of 0.03 Å, which soften the turning of an X–H, so that a free H₂'s or HF's reads up to about 200i cm⁻¹. "}, "known_errors": ["Where 17 saddles from the same search were set against experiments, mostly for small molecules on silicon and metals, r²SCAN+rVV10's energy from the gas was off by 0.38 eV on average (70% of their mean size), and too low in 16. Against seven measured activation energies of eliminations from silanes, halodisilanes and germanes in the gas, r²SCAN+rVV10 with zero-point terms was off by 0.18 eV on average (8%), and missed our mark on the changes between like reactions (0.28 eV off, or about 100% of their mean size). On those molecules ωB97M-V (7%) and CCSD(T) (5%) met our marks. The highest step of one atom's removal didn't predict the measured activation energies of eight whole etches of Si and SiO₂, and missed our mark. Three of those, all by halogens or their atoms, had a stage for which no path to a stable product was found, and the other five were off by 0.8 eV on average (about 80%). These checks, and any counts of repeated searches, are from calculations in our DFT code, another code. The quickest 26 of 28 steps that were searched afresh in both codes had the same sort of outcome, though in one a search found only a part of the path. Their r²SCAN+rVV10 barriers and other energies differed by a mean 0.018 eV (under 2%), and by at most 0.05 eV but for two reaction energies (0.13 and 0.28 eV), whose searches probably found different products. The other 2 weren't compared.", "In a random 44 steps with a whole barrier, a harder search from another seed moved that by a mean 0.04 eV (3%), and lowered no highest saddle by over 0.05 eV, but in two it found only a barrier 0.3 or 0.5 eV (5 or 48%) higher. Of eight with a partial or stray path, it lowered one by 1.05 eV (75% of those barriers' mean). Of 11 with no barrier, it gave a saddle in one. ", "Energies are electronic ones, extrapolated to no smearing, with no zero-point, thermal or entropy terms and no spin–orbit coupling. They hold for this slab and coverage, and the slab's size wasn't varied for this case.", "A surface that earlier steps prepared may not be in its lowest form. "], "doubts": ["This is one patch of 1.2 nm² of one glass, whose sites differ from each other and from other patches'. Its top has tetrahedra that share an edge, which may be unusually reactive."], "reacting_bonds": {"mechanism_searched": "The reacting Si atom gains OH, and the O atom from which it parts gains H. The proton goes by way of a neighbouring group of the surface, which takes it and gives up one of its own.", "site_and_mechanism": "by a relay", "bonds_to_form": ["Si84–O121", "N106–H122", "O78–H108"], "bonds_to_break": ["O121–H122", "N106–H108", "Si84–O78"]}, "outcome": "Three saddles were found on the path. The step's largest rise is from the adsorbed complex to the products apart.", "values": [{"quantity": "barrier", "definition": "The energy of saddle 3 less that of the adsorbed complex. It's the path's largest rise from a minimum to a later saddle. The path itself starts 0.12 eV above the latter, and no barrier between those two was calculated.", "eV": {"r²SCAN+rVV10": 1.46, "HSE06-D3(BJ)": 1.47, "rev-vdW-DF2": 1.33, "RPBE": 1.17}, "agreement": "The slab's 3 methods with dispersion span 0.14 eV, or 10% of r²SCAN+rVV10's value.", "zero_point_term_to_add_eV": {"r²SCAN+rVV10": -0.09}}, {"quantity": "saddle's energy from the gas", "definition": "The energy of saddle 3 less that of the reactants apart. It's negative where the saddle lies below the gas's level.", "eV": {"r²SCAN+rVV10": 0.89, "HSE06-D3(BJ)": 0.98, "rev-vdW-DF2": 0.86, "RPBE": 1.16}, "agreement": "The slab's 3 methods with dispersion agree on the sign, and span 0.12 eV, or 13% of r²SCAN+rVV10's value. RPBE, without dispersion, has the same sign as r²SCAN+rVV10.", "zero_point_term_to_add_eV": {"r²SCAN+rVV10": 0.02}}, {"quantity": "reverse barrier", "definition": "The energy of saddle 3 less that of the path's end. It's the largest such rise on the way back from the path's end.", "eV": {"r²SCAN+rVV10": 1.12, "HSE06-D3(BJ)": 1.13, "rev-vdW-DF2": 1.01, "RPBE": 1.02}, "agreement": "The slab's 3 methods with dispersion span 0.12 eV, or 11% of r²SCAN+rVV10's value.", "zero_point_term_to_add_eV": {"r²SCAN+rVV10": -0.07}}, {"quantity": "largest rise", "definition": "Each method's own largest rise from one state to a later one, between the reactants and the products, among the states that it calculated. In r²SCAN+rVV10 it's from the adsorbed complex to the products apart.", "eV": {"r²SCAN+rVV10": 1.56, "HSE06-D3(BJ)": 1.54, "rev-vdW-DF2": 1.43, "RPBE": 1.17}, "agreement": "The slab's 3 methods with dispersion span 0.13 eV, or 8% of r²SCAN+rVV10's value.", "zero_point_term_to_add_eV": {"r²SCAN+rVV10": -0.11}}, {"quantity": "adsorption energy", "definition": "The energy of the adsorbed complex less that of the reactants apart. It's negative where the gas binds, before it reacts. Only places near the reacting sites were searched.", "eV": {"r²SCAN+rVV10": -0.56, "HSE06-D3(BJ)": -0.48, "rev-vdW-DF2": -0.47, "RPBE": -0.01}, "agreement": "The slab's 3 methods with dispersion agree on the sign, and span 0.09 eV, or 16% of r²SCAN+rVV10's value.", "zero_point_term_to_add_eV": {"r²SCAN+rVV10": 0.11}}, {"quantity": "reaction energy", "definition": "The energy of the products apart less that of the reactants apart. It's negative where the step releases energy. The surface after was relaxed from this path's end, and may not be in its lowest form.", "eV": {"r²SCAN+rVV10": 1.0, "HSE06-D3(BJ)": 1.05, "rev-vdW-DF2": 0.96, "RPBE": 0.35}, "agreement": "The slab's 3 methods with dispersion agree on the sign, and span 0.09 eV, or 9% of r²SCAN+rVV10's value. RPBE, without dispersion, has the same sign as r²SCAN+rVV10.", "zero_point_term_to_add_eV": {"r²SCAN+rVV10": -0.01}}, {"quantity": "reaction energy to the lowest product found", "definition": "The same equation's energy, to the lowest product of a separate search over sites and conformers, which a learned potential proposed and DFT relaxed. No path to that product was calculated. This case's series take this value. Its route or site: by a relay. In it O78 is bonded to H108 and Si76; N106 is bonded to H122, H107 and Si76; H108 is bonded to O78; H122 is bonded to N106.", "eV": {"r²SCAN+rVV10": 0.88, "HSE06-D3(BJ)": 0.92, "rev-vdW-DF2": 0.83, "RPBE": 0.26}, "agreement": "The slab's 3 methods with dispersion agree on the sign, and span 0.09 eV, or 10% of r²SCAN+rVV10's value. RPBE, without dispersion, has the same sign as r²SCAN+rVV10."}, {"quantity": "reaction energy before anything leaves", "definition": "The energy of the path's end less that of the reactants apart.", "eV": {"r²SCAN+rVV10": -0.23, "HSE06-D3(BJ)": -0.15, "rev-vdW-DF2": -0.16, "RPBE": 0.14}, "agreement": "The slab's 3 methods with dispersion agree on the sign, and span 0.08 eV, or 35% of r²SCAN+rVV10's value. RPBE, without dispersion, has the opposite sign to r²SCAN+rVV10.", "zero_point_term_to_add_eV": {"r²SCAN+rVV10": 0.09}}, {"quantity": "desorption energy of what leaves", "definition": "The energy of the products apart less that of the path's end. It includes the surface's relaxation afterwards, and no barrier to it was searched for.", "eV": {"r²SCAN+rVV10": 1.23, "HSE06-D3(BJ)": 1.2, "rev-vdW-DF2": 1.12, "RPBE": 0.21}, "agreement": "The slab's 3 methods with dispersion agree on the sign, and span 0.11 eV, or 9% of r²SCAN+rVV10's value. RPBE, without dispersion, has the same sign as r²SCAN+rVV10.", "zero_point_term_to_add_eV": {"r²SCAN+rVV10": -0.09}}], "rate_constants": {"about": "log₁₀ of rates in s⁻¹ over one saddle at one site, by harmonic transition-state theory. Each takes its method's energies, and r²SCAN+rVV10's quantum vibrations of the atoms that the zero-point terms cover, with those under 50 cm⁻¹ raised to that. The spread is that of the methods with dispersion. It isn't the whole error, since tunnelling, other paths, anharmonic motion and the other atoms' entropy are left out. None is given where a barrier is too low for the theory, or from a molecule that the method binds by under 3kT. They haven't been checked against measurements, and aren't rates of growth or etching.", "tables": [{"of": "From the gas over saddle 3. It's for a free site and an ideal gas at 1 Torr, and holds while adsorbed molecules mostly desorb again. None is given where they would mostly fill the site. The products lie above this saddle, so the whole step can be far slower.", "rates": [{"celsius": 25, "log10_per_second": {"r²SCAN+rVV10": -12.6, "HSE06-D3(BJ)": -14.1, "rev-vdW-DF2": -12.0, "RPBE": -17.1}, "spread_in_decades": 2.1}, {"celsius": 250, "log10_per_second": {"r²SCAN+rVV10": -6.2, "HSE06-D3(BJ)": -7.1, "rev-vdW-DF2": -5.9, "RPBE": -8.8}, "spread_in_decades": 1.2}, {"celsius": 600, "log10_per_second": {"r²SCAN+rVV10": -2.8, "HSE06-D3(BJ)": -3.3, "rev-vdW-DF2": -2.6, "RPBE": -4.3}, "spread_in_decades": 0.7}]}, {"of": "From the adsorbed complex over saddle 3. The molecule can desorb instead, so this doesn't rank gases by how readily they react. The products lie above this saddle, so the whole step can be far slower.", "rates": [{"celsius": 25, "log10_per_second": {"r²SCAN+rVV10": -10.6, "HSE06-D3(BJ)": -10.8, "rev-vdW-DF2": -8.4, "RPBE": null}, "spread_in_decades": 2.4}, {"celsius": 250, "log10_per_second": {"r²SCAN+rVV10": -0.7, "HSE06-D3(BJ)": -0.8, "rev-vdW-DF2": 0.5, "RPBE": null}, "spread_in_decades": 1.3}, {"celsius": 600, "log10_per_second": {"r²SCAN+rVV10": 4.5, "HSE06-D3(BJ)": 4.4, "rev-vdW-DF2": 5.2, "RPBE": null}, "spread_in_decades": 0.8}]}, {"of": "Backwards from the path's end over saddle 3. The molecule can desorb instead, so this doesn't rank gases by how readily they react.", "rates": [{"celsius": 25, "log10_per_second": {"r²SCAN+rVV10": -5.4, "HSE06-D3(BJ)": -5.6, "rev-vdW-DF2": -3.6, "RPBE": -3.8}, "spread_in_decades": 2.0}, {"celsius": 250, "log10_per_second": {"r²SCAN+rVV10": 2.2, "HSE06-D3(BJ)": 2.1, "rev-vdW-DF2": 3.2, "RPBE": null}, "spread_in_decades": 1.1}, {"celsius": 600, "log10_per_second": {"r²SCAN+rVV10": 6.1, "HSE06-D3(BJ)": 6.1, "rev-vdW-DF2": 6.7, "RPBE": null}, "spread_in_decades": 0.6}]}]}, "notes": ["Where two minima follow each other on the path, the saddle between them wasn't located. They can differ in conformation or in bonding."], "states": {"about": "All of these are r²SCAN+rVV10's, unless a key names another method. An atom's number is its place in the cell, and a bonded neighbour is any atom within about 1.3 times the sum of the covalent radii, which at a saddle can be a mere contact. Energies count from the surface before the step, with any arriving gas far away. An imaginary wavenumber is from DFT's curvature along a direction that the optimiser's model gave, so its size is roughly a lower limit. Stiff vibrations are the harmonic ones above 1300 cm⁻¹, of the atoms around the reacting bonds alone. A slab's gap and edges are those of the whole thin slab at its k-points, surface states and underside included, so they aren't the material's own. Where a molecule has no bound empty level, its LUMO is a state of its box. The dipole is the whole cell's, and is positive where its positive end is on top. Bader's charges are from VASP's smooth valence density, in basins that critic2 found, and in tests lay up to 0.23 e from those of our DFT code (about 6% of Si's, and 10% of H's). ", "in_order": [{"state": "the surface before the step", "is": "a minimum", "lengths_Å": {"O78–H108": 2.76, "N106–H108": 1.01, "Si84–O78": 1.62}, "stiff_vibrations_per_cm": [1582, 3439, 3548, 3582, 3770, 3852], "bonded_neighbours_Å": {"O78": "Si76 1.62, Si84 1.62", "Si84": "O118 1.62, O78 1.62, O115 1.63, O113 1.63", "N106": "H108 1.01, H107 1.02, Si76 1.71", "H108": "N106 1.01"}, "bader_charges_e": {"O78": -1.64, "Si84": 3.23, "N106": -1.71, "H108": 0.49}, "gap_eV": {"r²SCAN+rVV10": 4.48, "HSE06-D3(BJ)": 5.28}, "band_edges_from_the_vacuum_eV": {"r²SCAN+rVV10": {"highest_filled": -5.84, "lowest_empty": -1.36}, "HSE06-D3(BJ)": {"highest_filled": -6.52, "lowest_empty": -1.23}}, "dipole_e_Å": -0.26, "angles_deg": {"Si84–O78–Si76": 146}}, {"state": "the arriving gas", "is": "a molecule of H₂O", "lengths_Å": {"O121–H122": 0.96}, "stiff_vibrations_per_cm": [1629, 3778, 3882], "bonded_neighbours_Å": {"O121": "H122 0.96, H123 0.96", "H122": "O121 0.96"}, "bader_charges_e": {"O121": -1.25, "H122": 0.62}, "homo_lumo_gap_eV": {"r²SCAN+rVV10": 7.19, "HSE06-D3(BJ)": 7.95}}, {"state": "the adsorbed complex", "is": "a minimum off the path, the lowest that was found with the gas whole, which may lie at another site", "energy_eV": -0.56, "lengths_Å": {"O121–H122": 0.97, "O121–H117": 1.76, "H123–O111": 1.83}, "bonded_neighbours_Å": {"O111": "H112 0.99, Si82 1.63", "H117": "O115 0.99", "O121": "H122 0.97, H123 0.98", "H122": "O121 0.97", "H123": "O121 0.98"}, "bader_charges_e": {"O111": -1.48, "H117": 0.69, "O121": -1.33, "H122": 0.64, "H123": 0.69, "sum over the atoms from the gas": 0.0}, "gap_eV": {"r²SCAN+rVV10": 4.47, "HSE06-D3(BJ)": 5.28}, "dipole_e_Å": -0.53}, {"state": "the path's start", "is": "a minimum", "energy_eV": -0.44, "lengths_Å": {"Si84–O121": 3.48, "N106–H122": 1.95, "O78–H108": 2.85, "O121–H122": 0.98, "N106–H108": 1.02, "Si84–O78": 1.64}}, {"state": "saddle 1", "is": "a saddle", "energy_eV": 0.01, "lengths_Å": {"Si84–O121": 1.89, "N106–H122": 1.25, "O78–H108": 3.15, "O121–H122": 1.26, "N106–H108": 1.02, "Si84–O78": 1.69}, "angles_deg": {"H122–O121–Si84": 103, "O78–Si84–O121": 88, "O121–H122–N106": 163, "H108–N106–H122": 109, "N106–H108–O78": 53, "Si84–O78–H108": 88}, "imaginary_wavenumber_per_cm": 466, "bonded_neighbours_Å": {"O78": "Si76 1.59, Si84 1.69", "Si84": "O118 1.66, O115 1.66, O78 1.69, O113 1.74, O121 1.89", "N106": "H108 1.02, H107 1.02, H122 1.25, Si76 1.78", "H108": "N106 1.02", "O121": "H123 0.96, H122 1.26, Si84 1.89", "H122": "N106 1.25, O121 1.26"}, "bader_charges_e": {"O78": -1.62, "Si84": 3.24, "N106": -1.64, "H108": 0.5, "O121": -1.35, "H122": 0.58}, "gap_eV": {"r²SCAN+rVV10": 4.45, "HSE06-D3(BJ)": 5.27}, "dipole_e_Å": -0.44}, {"state": "intermediate 1", "is": "a minimum", "energy_eV": -0.03, "lengths_Å": {"Si84–O121": 1.8, "N106–H122": 1.08, "O78–H108": 3.15, "O121–H122": 1.58, "N106–H108": 1.02, "Si84–O78": 1.7}}, {"state": "intermediate 2", "is": "a minimum", "energy_eV": 0.1, "lengths_Å": {"Si84–O121": 1.7, "N106–H122": 1.03, "O78–H108": 2.59, "O121–H122": 3.23, "N106–H108": 1.05, "Si84–O78": 1.94}}, {"state": "saddle 2", "is": "a saddle", "energy_eV": 0.13, "lengths_Å": {"Si84–O121": 1.67, "N106–H122": 1.03, "O78–H108": 2.62, "O121–H122": 3.32, "N106–H108": 1.04, "Si84–O78": 2.25}, "angles_deg": {"H122–O121–Si84": 111, "O78–Si84–O121": 82, "O121–H122–N106": 47, "H108–N106–H122": 111, "N106–H108–O78": 84, "Si84–O78–H108": 76}, "bonded_neighbours_Å": {"O78": "Si76 1.55, Si84 2.25", "Si84": "O118 1.63, O115 1.66, O113 1.67, O121 1.67, O78 2.25", "N106": "H122 1.03, H107 1.03, H108 1.04, Si76 1.85", "H108": "N106 1.04", "O121": "H123 0.96, Si84 1.67", "H122": "N106 1.03"}, "bader_charges_e": {"O78": -1.56, "Si84": 3.22, "N106": -1.58, "H108": 0.56, "O121": -1.44, "H122": 0.54}, "gap_eV": {"r²SCAN+rVV10": 4.48, "HSE06-D3(BJ)": 5.29}, "dipole_e_Å": -0.63}, {"state": "intermediate 3", "is": "a minimum", "energy_eV": -0.09, "lengths_Å": {"Si84–O121": 1.65, "N106–H122": 1.02, "O78–H108": 2.87, "O121–H122": 3.33, "N106–H108": 1.04, "Si84–O78": 3.07}}, {"state": "intermediate 4", "is": "a minimum", "energy_eV": -0.34, "lengths_Å": {"Si84–O121": 1.62, "N106–H122": 1.04, "O78–H108": 2.7, "O121–H122": 5.52, "N106–H108": 1.02, "Si84–O78": 3.29}}, {"state": "saddle 3", "is": "a saddle", "energy_eV": 0.89, "lengths_Å": {"Si84–O121": 1.62, "N106–H122": 1.02, "O78–H108": 1.26, "O121–H122": 5.54, "N106–H108": 1.35, "Si84–O78": 3.4}, "angles_deg": {"H122–O121–Si84": 79, "O78–Si84–O121": 131, "O121–H122–N106": 165, "H108–N106–H122": 121, "N106–H108–O78": 128, "Si84–O78–H108": 118}, "imaginary_wavenumber_per_cm": 1470, "bonded_neighbours_Å": {"O78": "Si76 1.62", "Si84": "O121 1.62, O118 1.63, O115 1.63, O113 1.65", "N106": "H107 1.02, H122 1.02, H108 1.35, Si76 1.79", "H108": "N106 1.35, Si76 1.80", "O121": "H123 0.96, Si84 1.62", "H122": "N106 1.02"}, "bader_charges_e": {"O78": -1.47, "Si84": 3.22, "N106": -1.63, "H108": 0.55, "O121": -1.44, "H122": 0.52}, "gap_eV": {"r²SCAN+rVV10": 4.46, "HSE06-D3(BJ)": 5.28}, "dipole_e_Å": -0.55, "other_bonds_since_the_reactants": "Si76–H108 formed"}, {"state": "the path's end", "is": "a minimum", "energy_eV": -0.23, "lengths_Å": {"Si84–O121": 1.62, "N106–H122": 1.01, "O78–H108": 0.98, "O121–H122": 5.75, "N106–H108": 2.9, "Si84–O78": 3.4}, "stiff_vibrations_per_cm": [1558, 3348, 3376, 3526, 3557, 3624, 3822, 3862], "bonded_neighbours_Å": {"O78": "H108 0.98, Si76 1.65", "Si84": "O121 1.62, O115 1.63, O113 1.64, O118 1.65", "N106": "H107 1.01, H122 1.01, Si76 1.68", "H108": "O78 0.98", "O121": "H123 0.96, Si84 1.62", "H122": "N106 1.01"}, "bader_charges_e": {"O78": -1.48, "Si84": 3.22, "N106": -1.72, "H108": 0.67, "O121": -1.46, "H122": 0.51}, "gap_eV": {"r²SCAN+rVV10": 4.49, "HSE06-D3(BJ)": 5.29}, "dipole_e_Å": -0.24}, {"state": "the surface after the step", "is": "a minimum", "lengths_Å": {"N106–H122": 1.01, "O78–H108": 0.96, "N106–H108": 2.76}, "stiff_vibrations_per_cm": [1566, 3519, 3618, 3802], "bonded_neighbours_Å": {"O78": "H108 0.96, Si76 1.65", "N106": "H107 1.01, H122 1.01, Si76 1.69", "H108": "O78 0.96", "H122": "N106 1.01"}, "bader_charges_e": {"O78": -1.45, "N106": -1.7, "H108": 0.64, "H122": 0.51}, "gap_eV": {"r²SCAN+rVV10": 4.42, "HSE06-D3(BJ)": 5.22}, "band_edges_from_the_vacuum_eV": {"r²SCAN+rVV10": {"highest_filled": -5.89, "lowest_empty": -1.46}, "HSE06-D3(BJ)": {"highest_filled": -6.57, "lowest_empty": -1.35}}, "dipole_e_Å": -0.29}, {"state": "the leaving gas", "is": "a molecule of SiH₄O₄", "lengths_Å": {"Si84–O121": 1.63}, "stiff_vibrations_per_cm": [3858, 3859, 3863, 3864], "bonded_neighbours_Å": {"Si84": "O115 1.63, O118 1.63, O113 1.63, O121 1.63", "O121": "H123 0.96, Si84 1.63"}, "bader_charges_e": {"Si84": 3.23, "O121": -1.45}, "homo_lumo_gap_eV": {"r²SCAN+rVV10": 7.21, "HSE06-D3(BJ)": 7.94}}]}, "structures": {"about": "Positions in Å of the reacting groups and the atoms that hold them, with the vacuum along +z. The minima and saddles are r²SCAN+rVV10's. The slab is periodic in its plane, so two bonded atoms may be printed a cell apart.", "the path's start": "Si76 8.16 5.46 15.27; O78 7.60 4.04 15.82; Si84 7.81 3.22 17.23; N106 8.86 6.26 16.61; H107 9.24 7.19 16.47; H108 9.49 5.70 17.17; O113 7.83 1.61 16.90; H114 7.24 1.32 16.19; O115 9.28 3.56 17.85; H117 9.97 2.90 17.76; O118 6.60 3.58 18.23; H120 6.31 4.52 18.21; O121 6.25 6.27 17.81; H122 7.17 6.49 17.55; H123 5.98 6.94 18.44", "saddle 1": "Si76 8.14 5.48 15.24; O78 7.59 4.18 15.97; Si84 7.91 3.43 17.45; N106 9.00 6.36 16.53; H107 8.90 7.38 16.47; H108 9.99 6.13 16.57; O113 8.11 1.83 16.79; H114 7.29 1.34 16.86; O115 9.50 3.52 17.94; H117 10.02 2.72 17.79; O118 6.55 2.93 18.26; H120 6.07 3.65 18.69; O121 7.75 5.13 18.28; H122 8.42 5.87 17.53; H123 8.21 5.09 19.12", "saddle 2": "Si76 8.09 5.45 15.27; O78 7.53 4.27 16.11; Si84 8.03 3.24 18.04; N106 9.06 6.49 16.44; H107 9.90 6.96 16.07; H108 9.34 5.83 17.20; O113 8.11 1.97 16.97; H114 7.76 2.29 16.12; O115 8.48 2.48 19.45; H117 7.76 2.08 19.95; O118 6.55 3.81 18.44; H120 6.12 4.24 17.69; O121 9.35 4.27 17.98; H122 8.47 7.25 16.80; H123 9.90 4.11 18.76", "saddle 3": "Si76 8.20 5.59 15.29; O78 7.76 4.47 16.38; Si84 6.80 1.58 17.89; N106 9.07 6.41 16.61; H107 10.08 6.43 16.59; H108 8.44 5.30 17.05; O113 8.25 2.01 17.26; H114 8.22 2.91 16.84; O115 6.25 0.24 17.13; H117 6.29 0.43 16.16; O118 5.80 2.85 17.64; H120 6.25 3.62 17.24; O121 6.89 1.12 19.44; H122 8.71 7.34 16.85; H123 7.08 1.79 20.10", "the path's end": "Si76 8.05 5.46 15.27; O78 7.36 4.01 15.63; Si84 6.80 1.57 17.93; N106 8.69 6.13 16.67; H107 9.38 5.64 17.22; H108 6.71 4.03 16.36; O113 8.21 1.99 17.22; H114 8.11 2.71 16.56; O115 6.10 0.30 17.18; H117 6.18 0.44 16.21; O118 5.92 2.96 17.77; H120 4.99 2.99 18.00; O121 7.01 1.09 19.46; H122 8.81 7.13 16.71; H123 7.46 1.68 20.06"}, "run_times": ["relaxations with the learned potential PET-MAD and D3(BJ), 2 runs (114 to 120 atoms): 132 to 730 s each on 8 vCPUs (AMD EPYC).", "r²SCAN+rVV10 relaxation in VASP, with the learned potential PET-MAD choosing the steps, 23 runs (114 to 123 atoms): 211 to 742 s each on 32 vCPUs (AMD EPYC).", "r²SCAN+rVV10 single point in VASP, after a rough start in RPBE, 32 runs (114 to 123 atoms): 152 to 735 s each on 32 vCPUs (AMD EPYC, Intel Xeon).", "search for the lowest product with the learned potential PET-MAD and D3(BJ), 4 runs (117 to 123 atoms): 643 to 1,174 s each on 16 vCPUs (AMD EPYC).", "r²SCAN+rVV10 relaxation of a molecule in VASP, with the learned potential PET-MAD choosing the steps, 3 runs (3 to 9 atoms): 79 to 365 s each on 8 vCPUs (AMD EPYC).", "r²SCAN+rVV10 single point of a molecule in VASP, after a rough start in RPBE, 3 runs (3 to 9 atoms): 91 to 159 s each on 8 vCPUs (AMD EPYC).", "search for the step's paths with the learned potential PET-MAD and D3(BJ) (123 atoms): 5,319 s on 16 vCPUs (AMD EPYC).", "starts for a second search with the learned potential PET-MAD and D3(BJ) (123 atoms): 435 s on 8 vCPUs (AMD EPYC).", "searches for saddles and their ends with a learned potential, and not DFT (123 atoms): 171 s on one shared H100.", "single points on a second search's paths with the learned potential PET-MAD and D3(BJ) (123 atoms): 251 s on 4 vCPUs (AMD EPYC).", "r²SCAN+rVV10 search for saddles and their ends in VASP, with the learned potential PET-MAD choosing the steps (123 atoms): 14,043 s on 32 vCPUs (AMD EPYC).", "first guesses at the step's saddles with the learned potential PET-MAD and D3(BJ) (123 atoms): 451 s on 16 vCPUs (AMD EPYC).", "relaxations with a learned potential, and not DFT (114 atoms): 11 s on one shared H100.", "checks of the proposed structures with the learned potential PET-MAD and D3(BJ) (123 atoms): 97 s on 8 vCPUs (Intel Xeon).", "rev-vdW-DF2 single point in VASP, after a rough start in RPBE, 8 runs (114 to 123 atoms): 135 to 173 s each on 16 vCPUs (AMD EPYC, Intel Xeon).", "RPBE single point in VASP, after a rough start in RPBE, 8 runs (114 to 123 atoms): 112 to 219 s each on 16 vCPUs (AMD EPYC, Intel Xeon).", "HSE06-D3(BJ) single point in VASP, after a rough start in RPBE, 8 runs (114 to 123 atoms): 253 to 484 s each on 32 vCPUs (AMD EPYC, Intel Xeon).", "rev-vdW-DF2 single point of a molecule in VASP, after a rough start in RPBE, 2 runs (3 to 9 atoms): 38 to 43 s each on 8 vCPUs (AMD EPYC, Intel Xeon).", "RPBE single point of a molecule in VASP, after a rough start in RPBE, 2 runs (3 to 9 atoms): 19 to 29 s each on 8 vCPUs (AMD EPYC, Intel Xeon).", "HSE06-D3(BJ) single point of a molecule in VASP, after a rough start in RPBE, 2 runs (3 to 9 atoms): 25 to 35 s each on 8 vCPUs (AMD EPYC, Intel Xeon).", "r²SCAN+rVV10 force constants by finite differences in VASP, 7 runs (114 to 123 atoms): 2,366 to 7,940 s each on 32 vCPUs (AMD EPYC, Intel Xeon).", "r²SCAN+rVV10 force constants by finite differences in VASP, 2 runs (3 to 9 atoms): 425 to 1,800 s each on 8 vCPUs (AMD EPYC, Intel Xeon)."]}